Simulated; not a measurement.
{"formula": "Mg3ZrAu4", "space_group": "P4/mmm", "property": "Mössbauer parameters", "of": {"nucleus": "197Au"}, "method": {"name": "r²SCAN", "program": "dft", "known_error": "Those of linear gold(I) were 11 to 38% too small, and those of square-planar gold(III) up to 1.9 mm/s off, most of all where the measured one is near zero. These runs use the DFT code's usual PAW data, as the ground state did."}, "notes": ["The hyperfine field rests on the calculated magnetic order, leaves out its orbital and dipolar parts, which can be as large, and isn't given as a value. It has hardly been tested at this nucleus, and may be several times off.", "Spin–orbit coupling is left out, which can move the gradients at and beside Au. In our tests it moved some heavy elements' by next to nothing, and Bi's in Bi₂Se₃ by over half.", "The gradients are those of the magnetic state, whose order, uneven filling of the orbitals or slight distortion can give a site a gradient or an asymmetry that the structure's symmetry forbids.", "The line was fitted to shifts from −1.47 to +2.45 mm/s, so one outside that range may be further off.", "The remaining notes are on the crystal's structure and ground state.", "r²SCAN can give a metal moments that are too large, or that the real one lacks, and can choose the wrong order."], "caution": "Some of these results are doubtful; see the notes after them.", "values": {"sites": {"Au1": {"isomer_shift_mm_per_s": null, "quadrupole_splitting_mm_per_s": -0.21, "Vzz_1e21_V_per_m2": -1.97, "asymmetry": 0, "Vzz_axis": "along c", "contact_hyperfine_field_T": null}, "Au2": {"isomer_shift_mm_per_s": null, "quadrupole_splitting_mm_per_s": -0.32, "Vzz_1e21_V_per_m2": -3.05, "asymmetry": 0, "Vzz_axis": "along c", "contact_hyperfine_field_T": null}}}, "structure": {"cell": {"a": 3.243, "c": 13.754}, "sites": [["Mg", "1a", 0, 0, 0], ["Mg", "2g", 0, 0, 0.2407], ["Zr", "1b", 0, 0, 0.5], ["Au", "2h", 0.5, 0.5, 0.12], ["Au", "2h", 0.5, 0.5, 0.364]], "relaxed_in": "r²SCAN", "starting_structure": "a calculated one from the Alexandria database"}, "ground_state": {"method": "r²SCAN", "program": "dft", "energy_above_hull_meV_per_atom": 24, "magnetic_order": "antiferromagnetic", "kind_of_order_is_decided_in_this_method": false}, "notes_on_the_results": {"notes": ["The parameters are for atoms at rest. Velocities are for the γ ray of 77.3 keV. The splitting has the sign of eQVzz, for the ground level's tabulated quadrupole moment Q of +547 mb (Stone, IAEA, INDC(NDS)-0833, 2021). A site's number counts its element's sites in the structure's order.", "At Au1 the isomer shift comes out as +4.34 mm/s.", "At Au1, a coarser mesh of k-points changes the quadrupole splitting by 0.01 mm/s.", "At Au1 the calculation gives a contact hyperfine field of size 3.0 T.", "At Au2 the isomer shift comes out as +4.79 mm/s.", "At Au2, a coarser mesh of k-points changes the quadrupole splitting by 0.06 mm/s.", "At Au2 the calculation gives a contact hyperfine field of size 25.2 T.", "By Löwdin's projections in the DFT code, Au1's d orbitals hold 9.83 electrons, and dxy + dx²−y² − (dxz + dyz)/2 − dz² is 0.00, with z along the axis of Vzz; Au2's d orbitals hold 9.69 electrons, and dxy + dx²−y² − (dxz + dyz)/2 − dz² is +0.01, with z along the axis of Vzz. These counts move charge from anions to cations, so they compare only between sites with like neighbours, and to about 0.03 electron. A positive imbalance makes Vzz more positive, but uneven p orbitals, which aren't counted, often outweigh it.", "The isomer shift is against a source in Pt, from the density at the nucleus by a straight line that is fitted to the measured shifts of 12 sites. It misses those by nearly a fifth of their range, so the shift isn't given as a value.", "The remaining notes are on the crystal's structure and ground state.", "The magnetic order is undecided, since the lowest states are too close to rank with confidence."]}, "run_times": {"this_property": ["r²SCAN single point with electric field gradients (16 atoms, 784 k-points, spin-polarised): 2.4 min on 16 vCPUs (Intel Xeon).", "r²SCAN single point with electric field gradients on a coarser k-mesh as a check (16 atoms, 324 k-points, spin-polarised): 6.7 min on 4 vCPUs (Intel Xeon).", "r²SCAN single point (16 atoms, 338 k-points, spin-polarised): 80 s on 16 vCPUs (AMD EPYC).", "Together these used 87 vCPU-minutes."]}}